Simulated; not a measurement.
{"formula": "Y3IrPdAgIn3", "space_group": "P-6", "property": "electric field gradients and quadrupole couplings", "method": {"name": "r²SCAN", "program": "our DFT code", "known_error": "These runs use's own PAW data, which differ from the ground state's."}, "notes": ["The gradients are for atoms at rest. Vzz is the tensor's principal value of largest size. A coupling is the size of eQVzz/h, for the isotope's tabulated quadrupole moment Q (Stone, IAEA, INDC(NDS)-0833, 2021).", "Spin–orbit coupling is left out, which can move the gradients at and beside Ir and In. In our tests it moved some heavy elements' by next to nothing, and Bi's in Bi₂Se₃ by over half."], "caution": "Some of these results are doubtful; see the notes after them.", "structure": {"cell": {"a": 7.767, "c": 3.798}, "sites": [["Y", "3j", 0.0671, 0.3156, 0], ["Ir", "1b", 0, 0, 0.5], ["Pd", "1d", "1/3", "2/3", 0.5], ["Ag", "1e", "2/3", "1/3", 0], ["In", "3k", 0.4006, 0.3391, 0.5]], "relaxed_in": "r²SCAN", "starting_structure": "a calculated one from the Open Quantum Materials Database"}, "values": {"sites": {"Y": {"Vzz_1e21_V_per_m2": 5.53, "asymmetry": 0.44}, "Ir": {"Vzz_1e21_V_per_m2": 39.5, "asymmetry": 0.0, "Vzz_axis": "along c", "isotope": "191Ir", "quadrupole_coupling_size_MHz": 779, "highest_NQR_line_MHz": 389}, "Pd": {"Vzz_1e21_V_per_m2": 15.4, "asymmetry": 0.0, "isotope": "105Pd", "quadrupole_coupling_size_MHz": 246, "highest_NQR_line_MHz": 73.9}, "Ag": {"Vzz_1e21_V_per_m2": 4.2, "asymmetry": 0.0}, "In": {"Vzz_1e21_V_per_m2": -10.2, "asymmetry": 0.38, "isotope": "115In", "quadrupole_coupling_size_MHz": 191, "highest_NQR_line_MHz": 31.4}}}, "ground_state": {"method": "r²SCAN", "program": "our DFT code", "energy_above_hull_meV_per_atom": 0, "magnetic_order": "none"}, "notes_on_the_results": {"notes": ["By Löwdin's projections in our DFT code, Ir's d orbitals hold 8.14 electrons, and dxy + dx²−y² − (dxz + dyz)/2 − dz² is −0.01, with z along the axis of Vzz. These counts move charge from anions to cations, so they compare only between sites with like neighbours, and to about 0.03 electron. A positive imbalance makes Vzz more positive, but uneven p orbitals, which aren't counted, often outweigh it.", "The gradient at Pd is what is left of large parts that cancel. In our repeats of gradients over 0.3 × 10²¹ V/m² that passed our other checks, our DFT code's and VASP's sizes differed by over a quarter at 3 of 36 sites of Pd.", "The gradient at Ir is less sure than the known error says.", "At Y, Pd, Ag and In, a coarser mesh of k-points may change the gradient by up to a quarter, or by 0.04 × 10²¹ V/m² where it is small."]}, "run_times": {"this_property": ["Our DFT code, r²SCAN single point with electric field gradients (9 atoms, 2,376 k-points): 1.9 min on 4 vCPUs (Intel Xeon).", "Our DFT code, r²SCAN single point with electric field gradients on a coarser k-mesh as a check (9 atoms, 1,088 k-points): 86 s on 4 vCPUs (Intel Xeon).", "Our DFT code, r²SCAN single point (9 atoms, 637 k-points): 36 s on 4 vCPUs (AMD EPYC).", "Together these used 16 vCPU-minutes."]}}